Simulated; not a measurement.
{"film": "amorphous Ga–Zn oxide (Ga:Zn = 1:2)", "defect": "two H in an oxygen vacancy", "method": "Plane-wave PAW DFT in VASP 6.6.1, with the potentials In_d, Ga_d_GW, Zn, O and H, at 450 eV, in a periodic amorphous cell of about 72 metal atoms, made self-consistent at the one k-point (¼, ¼, ¼). Each run begins with a rough one in PBEsol, which in a charged cell gives a BRMIX warning, as it starts from neutral atoms. Every run is a single point at a structure that r²SCAN relaxed in our DFT code, in a cell that a learned potential had quenched. A defect's structure is a minimum from a search about one site. It needn't be the lowest there, nor its charge the stable one. The cell has one defect for about 100 O, and a uniform background cancels any charge. Its O are matched to the perfect film's by the least movement, which also names any vacant site, and a distance from the defect is from the nearest of that site and its H. r²SCAN and LAK are meta-GGAs, and HSE06 is a screened hybrid. A shift is a core electron's binding energy, as XPS sees it, less its element's mean in the perfect cell. An initial-state shift has no hole, and is that of the depth of r²SCAN's 1s level, for the metals too. A shift with the hole comes from the cost in total energy of taking an electron from one atom's O 1s, In 3d, Ga 2p or Zn 2p shell and out of the cell, while the valence electrons relax, without spin, and the atoms and the other core electrons are held. That cost less the 1s level's depth is set against its mean over eight O, or two atoms of that metal, drawn at random from the perfect cell, and the difference is added to the initial-state shift. A defect's cell is aligned with the perfect one on the levels of the half of the atoms that lie furthest from the defect. The atoms described are any hydroxyl's O, the nearest metal to any H on metal and, where electrons are trapped, the nearby metal or pair of metals whose spheres gain most s electrons in r²SCAN. Beside an H, those must also match the metals that hold the electrons in our DFT code. If that leaves no O or no metal, the most changed one is added, which is that within 4 Å whose 1s level the defect moves most, up or down. In, Ga and Zn count as bonded to O within 2.65, 2.35 and 2.5 Å, and to H within 2.45, 2.2 and 2.25, and H to O within 1.3.", "film's_making": "The film is modelled by 7 cubic, periodic and stoichiometric cells of 156 atoms, with no surface and no hydrogen of their own. A learned potential cooled each from a melt, at 30 K/ps from 1,900 to 700 K, at no pressure. Most compositions were cooled more slowly, but those like this one then tend to crystallise. 1 more of this film's cells was dropped for beginning to crystallise. r²SCAN relaxed the cells to zero pressure, though a cube keeps a shear stress of about 1 GPa, and aged them: it put a vacancy (neutral, and +2) or a proton at each O, or a hydride beside each metal atom, relaxed, undid that and relaxed again, and kept any form that was over 0.04 eV lower with no O–O or metal–metal bond. A wider search can still find lower ones. A sputtered or ALD film isn't made so, and its structure may differ.", "known_errors": "An initial-state shift can have the wrong sign beside a defect: in our first 450 or so defects, r²SCAN's hole added 0.4 to 1.0 eV at a hydroxyl, and took 0.3 to 1.0 eV from a metal with trapped electrons, 0.2 ± 0.1 from a hydride's metal and 0.1 ± 0.2 from an O beside a vacancy. Beside a charged defect that was alone, with no free carriers, the shifts would be roughly 0.2 eV higher for each positive charge and lower for each negative one, which can be 100% of them, and that isn't added. The few drawn atoms leave the zero of the shifts with a hole unsure by about 0.04 eV, or 8% of a shift of 0.5 eV. In five defects' cells, a cutoff of 600 eV or four k-points moved r²SCAN's shifts by at most 0.01 eV, or 2% of their mean size. Between gases, such shifts were within about 5% of those of PySCF with all electrons, though each metal had only two or three gases. No larger cell was tried, and no second code has repeated a film.", "lab_check": "Against hydroxyls' measured O 1s shifts in eight crystalline hydroxides and oxyhydroxides, r²SCAN's were 14% (0.16 eV) off on average, mostly too small, which passes our bar of 25%. LAK's and HSE06's were 12% off. In amorphous InGaZnO₄, ZnGa₂O₄ and ZnAl₂O₄, seven separations of O 1s from a metal's line, less the same in that metal's own oxide, were 92% (0.23 eV) off in r²SCAN, which misses that bar, though the sources themselves scatter by 0.1 to 0.3 eV. The shifts of metal–metal bonds in GaSe and InSe had the right sign and were 33% too small, but are too few for a test. No shift at a vacancy or a hydride was checked.", "series": "XPS shifts: pairs of H in oxygen vacancies in amorphous Ga–Zn oxide (Ga:Zn = 1:2)", "cell": {"name": "cell 1, site 123", "atoms_with_no_defect": "Ga24 Zn48 O84", "side_Å": 12.56, "film's_density_g/cm³": 5.14}, "charge": "+2", "hydrogen_is": "one H on metal and a hydroxyl", "metals_about_the_vacant_site_in_the_perfect_film": "GaZn3", "atoms_within_4_Å_of_the_defect_or_described_below,_by_their_numbers_in_this_cell,_xyz_in_Å": "the vacant site: 0.21 0.27 0.12; H 155: 0.00 0.00 0.00; H 156: 0.68 1.92 2.41; O 86: 0.94 2.79 2.09; Zn 33: -0.99 -0.46 -1.46; Ga 15: 0.68 -1.12 1.31; Zn 59: -1.46 0.79 0.87; O 93: -0.52 0.00 2.35; Zn 37: 0.60 4.11 3.62; O 116: 2.44 -0.40 1.33; Zn 61: 2.89 3.31 2.16; O 133: -2.64 0.01 -0.55; O 84: 1.11 -2.49 0.00; O 94: 0.24 0.11 -2.72; Zn 66: 2.94 0.92 0.10; O 102: -0.88 3.08 4.52; Zn 65: -1.08 3.84 1.04; O 128: -2.24 2.36 1.53; O 115: 2.43 2.22 -1.09; O 77: -1.31 -2.53 -1.59; Zn 42: 1.32 1.63 -2.63; Zn 69: 3.56 0.33 2.87; Ga 3: -1.35 -0.24 4.01; O 146: -0.12 0.30 5.26; Zn 32: -2.50 2.42 3.49; O 103: -1.87 -2.55 1.33; O 79: 2.73 4.31 3.83; Ga 23: 0.46 -3.18 -1.56; O 127: -1.03 5.06 2.68; O 92: 4.24 1.93 2.00; Zn 30: -3.25 -1.29 0.82; O 131: 0.71 -2.39 2.72; O 80: 0.19 4.80 0.05; Zn 46: 1.76 4.00 -0.64; Ga 17: -0.45 2.16 6.08; Ga 13: 1.63 0.12 5.73; O 81: 1.54 1.95 6.21; O 125: 2.97 -0.42 4.56", "atoms": [{"line": "O 1s of atom 86", "is": "a hydroxyl's O", "neighbours_(and_how_many_O_each_metal_has)": "Zn at 2.02 Å (4 O), Zn at 2.05 Å (5 O); H at 0.971 Å", "from_the_defect_Å": 0.97, "in_the_perfect_film": "Zn at 1.93 Å (4 O), Zn at 2.01 Å (4 O), Zn at 2.03 Å (4 O), Zn at 2.27 Å (4 O)", "moved_from_there_Å": 0.42, "initial-state_shift_in_r²SCAN_eV": 0.28, "of_which_the_change_from_the_perfect_film_eV": 0.63, "shift_with_the_hole_eV": {"r²SCAN": 0.8, "LAK": 0.94, "HSE06": 0.81}}, {"line": "Zn 2p of atom 33", "is": "the nearest metal to an H on metal", "neighbours": "O at 1.85, 1.94 and 2.09 Å; H at 1.83 Å; nearest metal Zn at 2.69 Å", "from_the_defect_Å": 1.83, "in_the_perfect_film": "O at 1.89, 1.93, 1.96 and 2.45 Å; nearest metal Zn at 3.13 Å", "moved_from_there_Å": 0.45, "initial-state_shift_in_r²SCAN_eV": 0.85, "of_which_the_change_from_the_perfect_film_eV": 0.62, "shift_with_the_hole_eV": {"r²SCAN": 0.52, "LAK": 0.51, "HSE06": 0.51}}], "other_atoms_within_4_Å": {"columns": "the atom (and its neighbours), its distance from the defect in Å, its initial-state shift in r²SCAN, and the change in that from the perfect film, in eV", "rows": ["Ga 15 (4 O and 1 H, was 5 O) 1.85 0.42 0.27", "Zn 59 (3 O and 1 H, was 4 O) 1.87 0.89 0.93", "O 93 (Ga2Zn, was Ga2Zn2) 2.26 0.01 0.16", "Zn 37 (5 O, was 4 O) 2.51 0.07 -0.23", "O 116 (GaZn3) 2.63 0.71 0.53", "Zn 61 (4 O) 2.63 -0.30 0.10", "O 133 (Zn4) 2.70 0.44 0.52", "O 84 (Ga2Zn) 2.72 0.18 0.10", "O 94 (Zn3) 2.73 -0.41 0.12", "Zn 66 (3 O, was 4 O) 2.80 0.87 0.60", "O 102 (GaZn3) 2.87 -0.25 -0.18", "Zn 65 (4 O) 2.94 -0.05 -0.01", "O 128 (Zn4) 3.08 0.40 0.27", "O 115 (Zn4) 3.19 -0.11 0.07", "O 77 (Ga2Zn2) 3.26 0.95 0.30", "Zn 42 (4 O) 3.27 -0.30 -0.05", "Zn 69 (4 O) 3.33 0.37 0.22", "Ga 3 (4 O) 3.36 -0.27 -0.02", "O 146 (Ga3) 3.37 -0.05 -0.14", "Zn 32 (4 O) 3.40 -0.20 -0.10", "O 103 (GaZn2) 3.43 -0.15 0.35", "O 79 (Zn4) 3.46 -0.33 -0.13", "Ga 23 (4 O) 3.57 0.49 0.09", "O 127 (GaZn3) 3.59 0.13 -0.11", "O 92 (Zn4) 3.59 0.49 0.30", "Zn 30 (4 O) 3.59 0.18 0.32", "O 131 (Ga2Zn2) 3.69 0.03 0.01", "O 80 (Zn3) 3.76 -0.64 0.00", "Zn 46 (5 O) 3.85 -0.55 -0.03", "Ga 17 (5 O) 3.85 -0.08 -0.18", "Ga 13 (4 O) 3.89 0.10 -0.16", "O 81 (Ga3) 3.90 0.34 -0.09", "O 125 (GaZn3) 3.92 1.00 -0.04"]}, "initial-state_shifts_in_r²SCAN_of_the_cell's_82_O_other_than_a_hydroxyl's": {"mean_change_from_the_perfect_film_of_the_18_within_4_Å_eV": 0.11, "greatest_eV": {"here": 1.0, "at_the_same_sites_in_the_perfect_film": 1.04}, "number_over_+0.8_eV": {"here": 4, "at_the_same_sites_in_the_perfect_film": 3}}, "rough_addition_to_the_shifts_beside_the_defect_if_it_were_alone,_with_no_background_or_free_carriers,_as_a_point_charge_in_the_film's_calculated_static_permittivity_eV": 0.51, "mean_seconds_for_one_hole_on_16_vCPUs,_with_the_last_two_starting_from_r²SCAN's_orbitals": {"the start in PBEsol": 335, "r²SCAN": 425, "LAK": 392, "HSE06": 2907}, "run_times": ["r²SCAN ground state, with core levels and field gradients, in VASP, 2 runs (156 to 157 atoms): 458 to 617 s each on 16 vCPUs (AMD EPYC).", "single points with a core hole in r²SCAN, then LAK, then HSE06, in VASP, 2 runs (157 atoms): 3,049 to 5,074 s each on 16 vCPUs (AMD EPYC, Intel Xeon).", "LAK ground state, with core levels and field gradients, in VASP (157 atoms): 602 s on 16 vCPUs (AMD EPYC).", "HSE06 ground state, with core levels and field gradients, in VASP (157 atoms): 2,725 s on 16 vCPUs (Intel Xeon)."]}